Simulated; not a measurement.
{"formula": "Sc2TaN3", "space_group": "Pnma", "property": "Bader charges", "method": {"name": "r²SCAN, with Bader's analysis of the density", "program": "our DFT code", "known_error": "In our tests on over 100 crystals, our DFT code's and VASP's mean charges of an element differed by 0.01 e in the median, and by about 0.3 e at most, in perchlorates, where our DFT code's match a calculation with all the electrons."}, "notes": ["A Bader charge is not an oxidation state: in a salt it's usually smaller, and in an alloy it also counts how the atoms share the space.", "Our own script averages the atoms' charges, and gives any maximum of the density on a bond between two like atoms of a non-metal or metalloid to those atoms.", "Electrons between the atoms, as in an electride, count as an atom's unless the density has a maximum there.", "The values leave out spin–orbit coupling."], "structure": {"cell": {"a": 6.268, "b": 4.432, "c": 9.415}, "sites": [["Sc", "4c", 0.1226, 0.25, 0.2473], ["Sc", "4c", 0.1259, 0.25, 0.917], ["Ta", "4c", 0.1257, 0.25, 0.5874], ["N", "4c", 0.3673, 0.25, 0.4199], ["N", "4c", 0.3748, 0.25, 0.75], ["N", "4c", 0.3789, 0.25, 0.0822]], "relaxed_in": "r²SCAN", "starting_structure": "a calculated one from the Alexandria database"}, "values": {"mean_charges_e": {"Sc": 1.79, "Ta": 2.12, "N": -1.9}, "mean_basin_volumes_Å3": {"Sc": 8.5, "Ta": 11.3, "N": 12.4}}, "ground_state": {"method": "r²SCAN", "program": "our DFT code", "energy_above_hull_meV_per_atom": 85, "magnetic_order": "none"}, "run_times": {"this_property": ["Our DFT code, r²SCAN single point with Bader charges (24 atoms, 336 k-points): 22 s on 16 vCPUs (AMD EPYC)."]}}